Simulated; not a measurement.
{"material": "amorphous Hf₈₈Y₁₂ oxide", "nominal_atomic_percent": {"Hf": 29.93, "O": 65.99, "Y": 4.08}, "how_its_cells_were_made": "The learned potential PET-MAD-S 1.6 cooled 6 melts of about 100 atoms (starting temperature 4300 to 4500 K) at 95 to 280 K/ps, with its pressure corrected to DFT's, to 45% of their starting temperature, and then to 300 K in a few ps. VASP, in r²SCAN+rVV10 without spin, then relaxed each glass's atoms and volume at 0 K. Springs kept the hot anions from pairing. So fast a quench leaves more disorder than a real glass has, and the composition may really crystallise or unmix.", "cell": "Number 2 of 6. One cell's values scatter about the glass's.", "atoms_in_the_cell": {"Hf": 30, "O": 66, "Y": 4}, "structure": {"method": "A learned potential's quench, last relaxed in r²SCAN+rVV10 by our DFT code.", "cubic_cell_side_angstrom": 10.803, "positions_angstrom": {"Hf": [[3.88, 0.69, 4.32], [6.08, 3.83, 2.85], [0.97, 2.78, 4.62], [10.39, 10.23, 5.38], [7.49, 6.79, 8.33], [10.39, 9.26, 8.56], [8.57, 4.75, 4.97], [5.77, 6.34, 5.57], [7.48, 0.58, 9.34], [3.43, 3.14, 6.45], [6.4, 0.55, 2.44], [5.67, 6.23, 0.16], [4.25, 0.24, 0.08], [2.46, 0.34, 7.67], [0.53, 5.94, 6.21], [2.34, 8.46, 5.84], [3.07, 5.24, 4.12], [0.04, 4.24, 1.59], [7.95, 3.64, 10.78], [0.14, 7.29, 3.04], [1.39, 10.29, 2.27], [5.0, 8.72, 8.73], [10.73, 6.22, 9.77], [3.4, 5.79, 8.47], [4.87, 8.49, 3.08], [9.05, 2.14, 2.94], [6.62, 2.13, 6.11], [7.02, 9.69, 5.87], [2.46, 7.66, 0.18], [4.7, 2.94, 9.4]], "O": [[6.67, 2.47, 9.7], [3.09, 3.85, 8.28], [1.45, 4.41, 3.16], [9.38, 7.71, 2.03], [0.32, 8.22, 6.72], [1.99, 8.42, 1.98], [8.7, 9.26, 5.15], [10.08, 1.4, 4.92], [0.96, 10.79, 8.95], [6.61, 9.2, 2.49], [4.09, 7.18, 9.76], [1.56, 10.3, 6.03], [4.41, 10.48, 2.23], [9.5, 2.62, 0.95], [9.83, 10.73, 7.25], [5.52, 10.59, 9.18], [3.97, 1.12, 6.27], [7.43, 2.82, 4.27], [6.01, 8.26, 4.95], [3.56, 9.44, 4.44], [0.38, 9.21, 3.79], [2.3, 0.69, 0.88], [4.19, 4.49, 2.55], [6.8, 8.73, 7.62], [0.28, 2.34, 2.74], [3.51, 9.29, 7.41], [3.42, 9.35, 10.29], [9.3, 7.44, 8.85], [1.34, 3.28, 0.43], [7.21, 2.47, 1.76], [5.03, 2.0, 3.17], [6.68, 0.16, 0.48], [4.61, 4.8, 10.06], [9.16, 1.98, 9.28], [3.05, 2.78, 4.42], [0.73, 8.21, 9.98], [6.76, 5.32, 4.08], [4.54, 4.65, 5.54], [6.75, 4.88, 1.23], [1.98, 0.8, 3.66], [4.26, 6.83, 4.2], [9.62, 4.92, 10.79], [7.28, 0.65, 7.21], [6.53, 7.76, 9.98], [9.97, 6.31, 4.67], [4.51, 7.29, 1.46], [1.96, 4.51, 5.75], [2.42, 6.74, 7.02], [5.24, 6.64, 7.58], [9.25, 4.25, 3.06], [3.46, 1.31, 9.15], [8.36, 0.29, 2.82], [1.95, 5.97, 9.85], [6.09, 0.35, 4.76], [5.33, 2.96, 7.37], [10.55, 10.58, 1.27], [4.51, 2.24, 0.51], [1.5, 2.06, 6.74], [8.92, 10.03, 9.8], [1.71, 6.89, 4.55], [10.39, 3.95, 5.64], [10.77, 5.32, 8.01], [7.67, 6.08, 6.41], [0.73, 6.21, 1.31], [8.1, 3.33, 6.61], [7.26, 5.24, 9.52]], "Y": [[2.87, 2.71, 1.92], [9.92, 2.26, 7.23], [0.27, 1.37, 10.65], [8.55, 9.44, 1.24]]}}, "density": {"method": "The volume that VASP's r²SCAN+rVV10 gave after the learned potential's quench.", "known_error": "It was 4% from the measured density (root mean square) in 45 oxide glasses and dense films.", "g_per_cm3": 8.91}, "thermal_conductivity": {"method": "Calculated by the harmonic theory of Allen and Feldman, in r²SCAN+rVV10 without spin, by our plane-wave PAW DFT code. That relaxed the cell's atoms again at its volume, to 0.003 eV/Å, and found its force constants by perturbation theory, at 500 eV and Γ. They were interpolated to 4×4×4 wavevectors, with the long-ranged forces of the Born charges. A mode's diffusivity sums its couplings to the others by the heat flux, and we gave that sum's delta function a Gaussian's standard deviation of 1.1 meV, which is four spacings of the lower half of the modes. The modes have Bose–Einstein statistics, and the structure is frozen at every temperature. Anharmonicity, the long free paths of sound waves, any electrons' heat and a film's interfaces are left out.", "known_error": "It usually reads low, and it failed its check on films. For about 55 bulk oxide glasses at room temperature, it gave a median 0.8 of the measured value, and 0.65 to 1.1 for eight in ten. About a quarter of those were measured as diffusivities, which we multiplied by our own heat capacities. For 19 oxide and nitride films the median was 0.8 too, but that range was 0.5 to 1.6, and it predicted the changes between one laboratory's films no better than assuming none. In–Zn and In–Ga–Zn oxides read 0.45 to 0.75, and no oxide of Hf or Zr could be checked. Other temperatures are nearly unchecked, and the cold values can be much lower still, as Si₃N₄'s was at 100 K.", "at_300_k_w_per_m_k": 0.837, "along_x_y_and_z_at_300_k_w_per_m_k": [0.844, 0.854, 0.813], "by_temperature_w_per_m_k": {"100 K": 0.414, "150 K": 0.57, "200 K": 0.689, "250 K": 0.775, "300 K": 0.837, "400 K": 0.915, "500 K": 0.958, "600 K": 0.984}}, "dielectric_response": {"method": "Perturbation theory in r²SCAN+rVV10 by our DFT code, on a shifted 2×2×2 mesh, with the ions' part from the harmonic modes at Γ. One soft mode can dominate that part in a cell.", "known_error": "These weren't themselves checked against measurements. In 356 oxide cells both constants were a median 2% above those of a method in VASP, whose static constant erred by about 25% against measured oxides. That one was 1.6 to 1.8 times too high for five of nine films with much La or Zr, and only 0.4 to 0.6 of the four highest measured constants, those of Nb₂O₅, SrTa₂O₆, LaLuO₃ and a bismuth borate.", "electronic_dielectric_constant": 4.3, "static_dielectric_constant": 21.0, "mean_born_charges_e": {"Hf": 4.94, "O": -2.48, "Y": 3.88}}, "notes_on_the_results": {"remarks": ["1 of the 6 melts showed Bragg peaks at first, and ended amorphous only when cooled again, faster."]}, "run_times": ["r²SCAN+rVV10 relaxation, perturbation theory with a field and Allen–Feldman sums in our DFT code (100 atoms): 983 s on 16 vCPUs (AMD EPYC)."]}